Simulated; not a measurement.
{"formula": "BaYAuSe2S", "space_group": "Cmcm", "property": "effective masses", "method": {"name": "r²SCAN+rVV10 without spin–orbit coupling or phonons, as the bare bands' conductivity masses, averaged over each edge's carriers at 300 K", "program": "The DFT code and BoltzTraP2 26.3.1", "known_error": "In our tests against HSE06 with spin–orbit coupling, r²SCAN's mean masses were 8% off for the electrons of 12 semiconductors and 13% off for the holes of nine, which were mostly too light."}, "notes": ["A carrier's mass is the harmonic mean over directions.", "The distance to the next band is the least at one k-point, among the states within 0.1 eV of the edge.", "Spin–orbit coupling on its heavy atoms can change the masses markedly.", "Coordinates of k are in the reciprocal axes of the conventional cell.", "The remaining notes are on the crystal's structure and ground state.", "The gap in r²SCAN+rVV10 is typically 20 to 30% too narrow, by our tests."], "structure": {"cell": {"a": 4.178, "b": 13.93, "c": 10.431}, "sites": [["Ba", "4c", 0, 0.2577, 0.25], ["Y", "4a", 0, 0, 0], ["Au", "4c", 0, 0.5316, 0.25], ["Se", "8f", 0, 0.3593, 0.5491], ["S", "4c", 0, 0.9264, 0.25]], "relaxed_in": "r²SCAN+rVV10", "starting_structure": "a calculated one from the Open Quantum Materials Database"}, "values": {"electron_mass_mₑ": 0.76, "electron_masses_by_direction_mₑ": {"along a": 0.46, "along c": 1.1, "along b": 1.2}, "electron_density_of_states_mass_mₑ": 0.81, "effective_density_of_conduction_states_at_300_K_per_cm3": 1.8e+19, "conduction_bottom_at": "zone-boundary point k = (0, 1, 0)", "distance_to_the_next_conduction_band_eV": 0.19, "hole_mass_mₑ": 0.56, "hole_masses_by_direction_mₑ": {"along a": 0.28, "along b": 1.0, "along c": 1.2}, "hole_density_of_states_mass_mₑ": 0.64, "effective_density_of_valence_states_at_300_K_per_cm3": 1.3e+19, "valence_top_at": "Γ", "distance_to_the_next_valence_band_eV": 0.15}, "ground_state": {"method": "r²SCAN+rVV10", "program": "dft", "energy_above_hull_meV_per_atom": 28, "magnetic_order": "none"}, "run_times": {"this_property": ["r²SCAN+rVV10 single point with band energies, 6 runs (12 atoms, 48 k-points): from 9 s (bands at 42 k-points) to 18 s (bands at 249 k-points) on 16 vCPUs (AMD EPYC), summing to 83 s.", "BoltzTraP2, band interpolation and Boltzmann transport (12 atoms, 7 bands, 490 irreducible k-points): 19 s on 4 vCPUs (AMD EPYC).", "Together these used 23 vCPU-minutes."]}}